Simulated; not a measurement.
{"material": "Hf0.5Zr0.5O2 with Ga on 3.12% of the cation sites and P on 3.12% of the cation sites, stress-free", "wanted": "its permittivity, stiffness and piezoelectric constants", "series": ["Hf0.5Zr0.5O2 with 1 Ga on cation sites and 1 X on cation sites, in a cell of 32 formula units, stress-free: the element X changes", "Hf0.5Zr0.5O2 with 1 X on cation sites and 1 P on cation sites, in a cell of 32 formula units, stress-free: the element X changes", "Fluorite oxides with 1 Ga on cation sites and 1 P on cation sites, in a cell of 32 formula units, stress-free: the host changes", "Hf0.5Zr0.5O2 with n Ga on cation sites and n P on cation sites, in a cell of 32 formula units, stress-free: the number n changes"], "method": "Plane-wave PAW DFT in our DFT code, at 0 K, in a neutral periodic cell of 32 formula units, Hf15Zr15GaPO64, with a smooth cutoff centred at 570 eV (510 in HSE06). Structures were searched with the learned potential PET-MAD, and relaxed on the forces of r²SCAN+rVV10. The cations are in one fixed quasi-random arrangement. The search for the tetragonal phase leans against forms in which Hf and Zr lose their eighth bond, so such a form can lie lower. The cell's edges are relaxed and its angles held, but for the monoclinic one. Values in r²SCAN, PBEsol, LDA and HSE06 are each relaxed again in that functional, on its own lattice. Gaps are between the last filled and the first empty level on four k-points that include Γ, after a search for lower electronic states. Optical permittivities and Born charges are by perturbation theory, on k-points that our DFT code refines. The ions' harmonic response, the stiffness and the Berry phases are by finite differences on the k-point (¼, ¼, ¼), and in HSE06 on those four points.", "definitions": "Permittivities are relative and at fixed strain, stiffnesses are at fixed field, and piezoelectric constants are the proper ones. All are those of one domain, with no part from moving walls, hopping defects or a change of phase. Axes 1, 2 and 3 are x, y and z, which lie along or near each cell's a, b and c. In the polar phase a is the long axis, and c points along the polarisation as counted from the fluorite structure. The tetragonal phase has a cell like the fluorite's, and its fourfold axis is that of its largest shift, which is usually a. d33f is along c, with the plane across it clamped. A mean is a third of the trace. The effective polar frequency is that at which one vibration with all the Born charges' strength would give the ions' part of the permittivity. The shifts are means along axis 3, for a field or a strain along it, and linearity is tested only there. Coordinations are Hoppe's effective ones.", "known_errors": ["Mean errors of r²SCAN+rVV10 against measurements at room temperature, with marks that were set beforehand: monoclinic and polar fluorites' static permittivity, 17% on 4 values (mark 25%); bulk yttria-stabilised zirconia's static permittivity, 21% on 4 values (mark 20%) and 44% on 1 change with doping, which misses; doped tetragonal and cubic films' static permittivity, 41% on 6 values (mark 25%), which misses; yttria-stabilised zirconia's optical permittivity, 9% on 1 value (mark 10%).", "For HfO2 and its alloys alone, the sizes were off by these amounts: static permittivity −31 to +145% (8 values).", "For ZrO2 and its alloys alone, the sizes were off by these amounts: static permittivity −11 to +27% (6 values); optical permittivity +9% (1 value).", "Laboratories differ by up to about half on these permittivities. Stiffnesses, piezoelectric constants, strained films and uncompensated vacancies weren't checked against measurements.", "Against denser k-meshes, in one or two doped cells, the semilocal permittivities, stiffnesses and e33 moved by 0.2% at most, and the shears' e by under 2%, but the one k-point splits tetragonal HfO2's two equal principal values by up to 6%.", "In 16 polar cells VASP, along our DFT code's patterns of shifts, differed on average by 2.9% in the ions' part of ε33, 3.7% in e33 and 0.6% in C33.", "In 3 doped hafnias, the standard deviation between two or three quasi-random arrangements was 0 to 2% in the monoclinic phase's mean static permittivity, 1 to 5% in the polar one's, 18 to 39% in the tetragonal one's and 7 to 43% in e33.", "In 5 doped zirconias, the standard deviation between two or three quasi-random arrangements was 0 to 1% in the monoclinic phase's mean static permittivity, 1 to 10% in the polar one's, 2 to 7% in the tetragonal one's and 3 to 32% in e33."], "doubts": ["Some of these results are doubtful; see the notes after them."], "phases": {"polar orthorhombic (Pca2₁)": {"mean_static_permittivity": {"r²SCAN+rVV10": 23.8, "r²SCAN": 25.1, "PBEsol": 25.1, "LDA": 23.5, "HSE06": 24.6}, "static_permittivity_11_22_33": {"r²SCAN+rVV10": [19.8, 24.8, 26.8], "r²SCAN": [20.3, 26.2, 28.8], "PBEsol": [21.1, 26.7, 27.7], "LDA": [20.0, 24.9, 25.6], "HSE06": [19.7, 25.4, 28.7]}, "mean_optical_permittivity": {"r²SCAN+rVV10": 4.8, "r²SCAN": 4.77, "PBEsol": 5.23, "LDA": 5.24, "HSE06": 4.46}, "e33_C_per_m2": {"r²SCAN+rVV10": -1.54, "r²SCAN": -1.54, "PBEsol": -1.42, "LDA": -1.56, "HSE06": -1.6}, "e31_C_per_m2": {"r²SCAN+rVV10": -2.08, "r²SCAN": -2.5, "PBEsol": -1.95, "LDA": -1.56, "HSE06": -2.69}, "e32_C_per_m2": {"r²SCAN+rVV10": -1.85, "r²SCAN": -1.98, "PBEsol": -1.76, "LDA": -1.68, "HSE06": -2.02}, "e15_C_per_m2": {"r²SCAN+rVV10": -0.25, "r²SCAN": -0.33, "PBEsol": -0.24, "LDA": -0.15, "HSE06": -0.36}, "e24_C_per_m2": {"r²SCAN+rVV10": 0.71, "r²SCAN": 0.69, "PBEsol": 0.75, "LDA": 0.79, "HSE06": 0.58}, "d33_pm_per_V": {"r²SCAN+rVV10": -1.8, "r²SCAN": -1.5, "PBEsol": -1.6, "LDA": -2.4, "HSE06": -1.6}, "d31_pm_per_V": {"r²SCAN+rVV10": -4.7, "r²SCAN": -7.0, "PBEsol": -4.5, "LDA": -2.4, "HSE06": -8.1}, "d32_pm_per_V": {"r²SCAN+rVV10": -2.9, "r²SCAN": -2.9, "PBEsol": -2.9, "LDA": -2.7, "HSE06": -2.7}, "d15_pm_per_V": {"r²SCAN+rVV10": -3.4, "r²SCAN": -5.1, "PBEsol": -3.5, "LDA": -2.0, "HSE06": -6.1}, "d24_pm_per_V": {"r²SCAN+rVV10": 8.8, "r²SCAN": 8.7, "PBEsol": 10.0, "LDA": 9.9, "HSE06": 7.1}, "d33f_pm_per_V": {"r²SCAN+rVV10": -4.18, "r²SCAN": -4.24, "PBEsol": -4.02, "LDA": -4.25, "HSE06": -4.33}, "C11_C22_C33_GPa": {"r²SCAN+rVV10": [327, 364, 369], "r²SCAN": [296, 360, 366], "PBEsol": [318, 349, 354], "LDA": [358, 367, 369], "HSE06": [283, 366, 371]}, "C23_C13_C12_GPa": {"r²SCAN+rVV10": [130, 107, 126], "r²SCAN": [128, 94, 113], "PBEsol": [128, 107, 124], "LDA": [135, 123, 144], "HSE06": [127, 86, 107]}, "C44_C55_C66_GPa": {"r²SCAN+rVV10": [82, 75, 110], "r²SCAN": [80, 65, 103], "PBEsol": [76, 70, 105], "LDA": [80, 80, 115], "HSE06": [81, 60, 101]}, "Hill_bulk_and_shear_moduli_GPa": {"r²SCAN+rVV10": [198, 98], "r²SCAN": [186, 93], "PBEsol": [192, 92], "LDA": [211, 99], "HSE06": [181, 92]}, "gap_eV": {"r²SCAN+rVV10": 4.39, "r²SCAN": 4.4, "PBEsol": 3.87, "LDA": 3.86, "HSE06": 5.59}, "lattice_constants_A": {"r²SCAN+rVV10": [5.265, 5.035, 5.064], "r²SCAN": [5.286, 5.047, 5.078], "PBEsol": [5.256, 5.03, 5.058], "LDA": [5.207, 4.991, 5.015], "HSE06": [5.278, 5.042, 5.073]}, "what_explains_them_in_r²SCAN+rVV10": {"volume_per_cation_site_A3": 33.56, "density_g_per_cm3": 7.995, "by_element": {"Ga": {"coordination": 5.0, "bond_A": 1.993, "bader_charge_e": 2.0, "mean_born_charge_e": 3.55, "shift_against_O_pm_per_MV_per_cm": 0.71, "shift_against_O_pm_per_percent_of_strain": -0.99}, "Hf": {"coordination": 6.5, "bond_A": 2.119, "bader_charge_e": 2.73, "mean_born_charge_e": 5.23, "shift_against_O_pm_per_MV_per_cm": 0.94, "shift_against_O_pm_per_percent_of_strain": -1.09}, "Zr": {"coordination": 6.5, "bond_A": 2.138, "bader_charge_e": 2.69, "mean_born_charge_e": 5.31, "shift_against_O_pm_per_MV_per_cm": 1.01, "shift_against_O_pm_per_percent_of_strain": -1.12}, "P": {"coordination": 4.0, "bond_A": 1.567, "bader_charge_e": 3.84, "mean_born_charge_e": 4.14, "shift_against_O_pm_per_MV_per_cm": -0.33, "shift_against_O_pm_per_percent_of_strain": -0.86}, "O": {"coordination": 3.1, "bond_A": 2.087, "bader_charge_e": -1.36, "mean_born_charge_e": -2.59}}, "largest_shear_stress_that_the_held_shape_leaves_GPa": 2.2, "anions'_mean_polar_shift_A": 0.243, "effective_polar_frequency_per_cm": 299, "ions'_part_of_the_permittivity_33": {"linear": 22.0, "between fields of ±1 MV/cm": 22.1}, "with_the_ions_clamped": {"e33_C_per_m2": 0.57, "C33_GPa": 439}, "ions'_part_of_e33_C_per_m2": {"linear": -2.11, "between strains of ±0.5%": -2.11}}}, "tetragonal (P4₂/nmc)": {"mean_static_permittivity": {"r²SCAN+rVV10": 44.0, "r²SCAN": 40.2, "PBEsol": 40.6, "LDA": 42.2, "HSE06": 36.6}, "static_permittivity's_principal_values": {"r²SCAN+rVV10": [22.2, 53.2, 56.6], "r²SCAN": [21.3, 46.5, 52.8], "PBEsol": [23.5, 46.8, 51.3], "LDA": [24.9, 47.0, 54.6], "HSE06": [21.7, 41.5, 46.6]}, "mean_optical_permittivity": {"r²SCAN+rVV10": 4.84, "r²SCAN": 4.81, "PBEsol": 5.26, "LDA": 5.3, "HSE06": 4.5}, "Hill_bulk_and_shear_moduli_GPa": {"r²SCAN+rVV10": [100, 34]}, "gap_eV": {"r²SCAN+rVV10": 4.74, "r²SCAN": 4.74, "PBEsol": 4.18, "LDA": 4.18, "HSE06": 5.93}, "lattice_constants_A": {"r²SCAN+rVV10": [5.19, 5.056, 5.062], "r²SCAN": [5.214, 5.068, 5.076], "PBEsol": [5.174, 5.052, 5.06], "LDA": [5.098, 5.011, 5.02], "HSE06": [5.197, 5.062, 5.074]}, "share_of_Hf_and_Zr_with_eight_bonds_of_those_that_vacancies_allow": {"r²SCAN+rVV10": 0.73, "r²SCAN": 0.63, "PBEsol": 0.67, "LDA": 0.97, "HSE06": 0.57}, "what_explains_them_in_r²SCAN+rVV10": {"volume_per_cation_site_A3": 33.2, "density_g_per_cm3": 8.08, "by_element": {"Ga": {"coordination": 4.7, "bond_A": 1.954, "bader_charge_e": 2.0, "mean_born_charge_e": 3.38, "shift_against_O_pm_per_MV_per_cm": 4.24}, "Hf": {"coordination": 6.4, "bond_A": 2.125, "bader_charge_e": 2.74, "mean_born_charge_e": 5.29, "shift_against_O_pm_per_MV_per_cm": 3.78}, "Zr": {"coordination": 6.6, "bond_A": 2.142, "bader_charge_e": 2.7, "mean_born_charge_e": 5.36, "shift_against_O_pm_per_MV_per_cm": 2.31}, "P": {"coordination": 4.0, "bond_A": 1.564, "bader_charge_e": 3.86, "mean_born_charge_e": 4.11, "shift_against_O_pm_per_MV_per_cm": -4.11}, "O": {"coordination": 3.1, "bond_A": 2.092, "bader_charge_e": -1.37, "mean_born_charge_e": -2.61}}, "largest_shear_stress_that_the_held_shape_leaves_GPa": 0.6, "anions'_mean_tetragonal_shift_along_a_b_c_A": [0.29, 0.03, 0.08], "effective_polar_frequency_per_cm": 209, "ions'_part_of_the_permittivity_33": {"linear": 48.7, "between fields of ±1 MV/cm": 65.6}}}, "monoclinic (P2₁/c)": {"mean_static_permittivity": {"r²SCAN+rVV10": 18.5, "r²SCAN": 19.0, "PBEsol": 19.3, "LDA": 18.2, "HSE06": 18.4}, "static_permittivity's_principal_values": {"r²SCAN+rVV10": [15.5, 18.9, 20.9], "r²SCAN": [15.9, 19.5, 21.5], "PBEsol": [16.3, 19.7, 21.8], "LDA": [15.4, 18.6, 20.5], "HSE06": [15.6, 18.9, 20.7]}, "mean_optical_permittivity": {"r²SCAN+rVV10": 4.63, "r²SCAN": 4.61, "PBEsol": 5.03, "LDA": 5.03, "HSE06": 4.31}, "Hill_bulk_and_shear_moduli_GPa": {"r²SCAN+rVV10": [214, 89]}, "gap_eV": {"r²SCAN+rVV10": 4.27, "r²SCAN": 4.29, "PBEsol": 3.69, "LDA": 3.65, "HSE06": 5.45}, "lattice_constants_A": {"r²SCAN+rVV10": [5.344, 5.145, 5.125], "r²SCAN": [5.359, 5.16, 5.136], "PBEsol": [5.328, 5.139, 5.134], "LDA": [5.277, 5.094, 5.1], "HSE06": [5.35, 5.161, 5.127]}, "what_explains_them_in_r²SCAN+rVV10": {"angles_deg": [90.0, 90.0, 99.6], "volume_per_cation_site_A3": 34.74, "density_g_per_cm3": 7.723, "by_element": {"Ga": {"coordination": 5.6, "bond_A": 2.005, "bader_charge_e": 2.03, "mean_born_charge_e": 3.62, "shift_against_O_pm_per_MV_per_cm": 0.79}, "Hf": {"coordination": 6.5, "bond_A": 2.117, "bader_charge_e": 2.72, "mean_born_charge_e": 5.18, "shift_against_O_pm_per_MV_per_cm": 0.57}, "Zr": {"coordination": 6.5, "bond_A": 2.132, "bader_charge_e": 2.68, "mean_born_charge_e": 5.22, "shift_against_O_pm_per_MV_per_cm": 0.56}, "P": {"coordination": 4.0, "bond_A": 1.557, "bader_charge_e": 3.86, "mean_born_charge_e": 4.14, "shift_against_O_pm_per_MV_per_cm": 0.03}, "O": {"coordination": 3.2, "bond_A": 2.086, "bader_charge_e": -1.36, "mean_born_charge_e": -2.56}}, "largest_shear_stress_that_the_held_shape_leaves_GPa": 1.3, "effective_polar_frequency_per_cm": 344, "ions'_part_of_the_permittivity_33": {"linear": 14.3, "between fields of ±1 MV/cm": 14.3}}}}, "changes": {"from": "Hf0.5Zr0.5O2, stress-free", "the polar phase's mean static permittivity": {"r²SCAN+rVV10": 0.9, "r²SCAN": 1.5, "PBEsol": 0.9, "LDA": 0.8, "HSE06": 1.9, "methods_agree_on_the_sign": "yes"}, "the polar phase's e33, in C/m²": {"r²SCAN+rVV10": -0.02, "r²SCAN": -0.17, "PBEsol": 0.02, "LDA": 0.05, "HSE06": -0.25, "methods_agree_on_the_sign": "no"}, "the polar phase's d33 with its plane clamped, in pm/V": {"r²SCAN+rVV10": -0.3, "r²SCAN": -0.76, "PBEsol": -0.2, "LDA": -0.09, "HSE06": -1.01, "methods_agree_on_the_sign": "yes"}, "the tetragonal phase's mean static permittivity": {"r²SCAN+rVV10": -16.2, "r²SCAN": -37.1, "PBEsol": -22.8, "LDA": -4.0, "HSE06": -26.3, "methods_agree_on_the_sign": "yes"}, "the monoclinic phase's mean static permittivity": {"r²SCAN+rVV10": 0.0, "r²SCAN": 0.2, "PBEsol": -0.1, "LDA": -0.3, "HSE06": 0.3, "methods_agree_on_the_sign": "no"}}, "r²SCAN+rVV10_structure_of_the_polar_phase": {"cell_A": [[10.53, 0.0, 0.0], [0.0, 10.07, 0.0], [0.0, 0.0, 10.128]], "fractional_positions": {"Ga": "0.9791 0.0014 0.9909", "Hf": "0.9823 0.9893 0.5013; 0.0149 0.7595 0.2446; 0.9950 0.4848 0.4957; 0.0154 0.2515 0.7520; 0.7295 0.7710 0.4918; 0.7469 0.2640 0.5138; 0.5071 0.7538 0.7457; 0.5173 0.7579 0.2491; 0.4814 0.4862 0.0079; 0.4755 0.5029 0.4944; 0.5150 0.2542 0.7625; 0.2689 0.9859 0.2503; 0.2295 0.7528 0.0016; 0.2297 0.7589 0.5003; 0.2337 0.2485 0.0025", "Zr": "0.0145 0.7599 0.7509; 0.9799 0.4754 0.9971; 0.0156 0.2479 0.2464; 0.7669 0.9857 0.7535; 0.7668 0.0005 0.2435; 0.7400 0.7548 0.0043; 0.7678 0.4918 0.2565; 0.7347 0.2596 0.0024; 0.4907 0.9889 0.0028; 0.4868 0.9984 0.5071; 0.5204 0.2596 0.2632; 0.2612 0.9880 0.7592; 0.2666 0.4873 0.7530; 0.2602 0.4884 0.2475; 0.2377 0.2493 0.4983", "P": "0.7688 0.5421 0.7125", "O": "0.8583 0.8314 0.8619; 0.8813 0.8496 0.6158; 0.8620 0.8566 0.3651; 0.8962 0.8612 0.1122; 0.8986 0.5567 0.7899; 0.8105 0.5934 0.5718; 0.9327 0.5931 0.3268; 0.8175 0.5850 0.0679; 0.8812 0.3221 0.8865; 0.9079 0.3451 0.6119; 0.8656 0.3567 0.3760; 0.8838 0.3561 0.1313; 0.9370 0.0727 0.8156; 0.8191 0.0891 0.5761; 0.9333 0.0895 0.3279; 0.8229 0.0908 0.0700; 0.6119 0.8729 0.8749; 0.6317 0.8963 0.6247; 0.6128 0.8966 0.3744; 0.6420 0.8856 0.1264; 0.6839 0.6395 0.7911; 0.5650 0.6644 0.5636; 0.6823 0.6608 0.3212; 0.5694 0.6537 0.0705; 0.5983 0.3714 0.8989; 0.6899 0.4163 0.6744; 0.6194 0.3967 0.4024; 0.6326 0.3931 0.1414; 0.6775 0.1440 0.8335; 0.5756 0.1728 0.5819; 0.6882 0.1623 0.3349; 0.5744 0.1457 0.0941; 0.3597 0.8499 0.8757; 0.3822 0.8570 0.6265; 0.3654 0.8539 0.3772; 0.3939 0.8548 0.1253; 0.4320 0.5900 0.8277; 0.3164 0.5970 0.5761; 0.4307 0.5899 0.3159; 0.3136 0.5859 0.0720; 0.3588 0.3515 0.8780; 0.4056 0.3674 0.6314; 0.3640 0.3604 0.3790; 0.3844 0.3485 0.1295; 0.4317 0.0882 0.8290; 0.3244 0.0938 0.5846; 0.4311 0.0946 0.3336; 0.3211 0.0850 0.0743; 0.1068 0.8923 0.8900; 0.1309 0.8878 0.6335; 0.1128 0.8910 0.3807; 0.1515 0.8716 0.1400; 0.1684 0.6524 0.8251; 0.0657 0.6536 0.5757; 0.1797 0.6527 0.3283; 0.0632 0.6473 0.0709; 0.1152 0.3927 0.8701; 0.1474 0.3866 0.6208; 0.1144 0.3864 0.3711; 0.1326 0.3832 0.1207; 0.1828 0.1567 0.8252; 0.0751 0.1469 0.5731; 0.1849 0.1532 0.3214; 0.0700 0.1424 0.0723"}}, "notes_on_the_results": {"doubts": ["In r²SCAN+rVV10, r²SCAN, PBEsol and HSE06 the tetragonal cell has distorted with the cell's own period, and only 57 to 73% of the Hf and Zr that could have eight bonds keep them. That can halve its permittivity. The other methods are in a less distorted form.", "The tetragonal phase's ions don't respond linearly to fields of ±1 MV/cm in r²SCAN+rVV10, so its linear values may hold only for much smaller ones."]}, "run_times": ["one phase's search with PET-MAD, and its r²SCAN+rVV10 relaxations in our DFT code, 6 runs (96 atoms): 248 to 839 s each on 8 vCPUs (Intel Xeon).", "r²SCAN+rVV10 relaxations and responses to fields and strains, for 3 phases, in our DFT code (96 atoms): 3,119 s on 16 vCPUs (AMD EPYC).", "the phases relaxed again in r²SCAN, in our DFT code, with steps from PET-MAD (96 atoms): 331 s on 8 vCPUs (Intel Xeon).", "r²SCAN relaxations and responses to fields and strains, for 3 phases, in our DFT code (96 atoms): 4,662 s on 16 vCPUs (Intel Xeon).", "the phases relaxed again in PBEsol, in our DFT code, with steps from PET-MAD (96 atoms): 450 s on 8 vCPUs (Intel Xeon).", "PBEsol relaxations and responses to fields and strains, for 3 phases, in our DFT code (96 atoms): 1,394 s on 16 vCPUs (Intel Xeon).", "the phases relaxed again in LDA, in our DFT code, with steps from PET-MAD (96 atoms): 437 s on 8 vCPUs (Intel Xeon).", "LDA relaxations and responses to fields and strains, for 3 phases, in our DFT code (96 atoms): 1,725 s on 16 vCPUs (Intel Xeon).", "HSE06 relaxations and responses to fields and strains, for 3 phases, in our DFT code (96 atoms): 472 s on one H100."]}